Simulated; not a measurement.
{"formula": "NiSbP", "space_group": "P2_1/c", "property": "Mössbauer parameters", "of": {"nucleus": "121Sb"}, "method": {"name": "r²SCAN", "program": "dft", "known_error": "In our tests its isomer shifts missed 16 measured ones by 0.5 mm/s on average, and its quadrupole couplings missed 83 measured ones of various elements, three of them Sb's, by 10% in the median."}, "notes": ["The parameters are for atoms at rest. Velocities are for the γ ray of 37.13 keV. The coupling is eQVzz, for the ground level's tabulated quadrupole moment Q of −543 mb (Stone, IAEA, INDC(NDS)-0833, 2021).", "The isomer shift is against InSb, from the density at the nucleus by a straight line that is fitted to the measured shifts of 16 sites. In our tests that line put InSb itself at +0.47 mm/s, and not at zero. How well it ranks similar crystals hasn't been tested.", "Spin–orbit coupling is left out, which can move the gradients at and beside Sb. In our tests it moved some heavy elements' by next to nothing, and Bi's in Bi₂Se₃ by over half."], "structure": {"cell": {"a": 6.036, "b": 5.889, "c": 6.056, "beta": 105.58}, "sites": [["Ni", "4e", 0.2212, 0.0203, 0.2374], ["Sb", "4e", 0.3448, 0.6253, 0.1517], ["P", "4e", 0.1373, 0.1383, 0.8649]], "relaxed_in": "r²SCAN", "starting_structure": "a calculated one from the Alexandria database"}, "values": {"sites": {"Sb": {"isomer_shift_mm_per_s": -0.94, "quadrupole_coupling_mm_per_s": -3.25, "Vzz_1e21_V_per_m2": 7.41, "asymmetry": 0.65, "Vzz_axis": "towards a neighbouring P"}}}, "ground_state": {"method": "r²SCAN", "program": "dft", "energy_above_hull_meV_per_atom": 71, "magnetic_order": "none"}, "notes_on_the_results": {"notes": ["By Löwdin's projections, Sb's valence shell holds 1.72 s and 3.21 p electrons, of which the p orbital along the axis of Vzz holds 0.96 electrons, and the two across it 1.13 each on average. These counts move charge from anions to cations, so they compare only between sites with like neighbours, and to about 0.03 electron. In our tests an imbalance of under 0.2 electron followed the gradient poorly. In a few test crystals an s electron was worth about −19 mm/s of shift, and a p electron +1."]}, "run_times": {"this_property": ["r²SCAN single point with electric field gradients, 2 runs (12 atoms): 16 s (448 k-points) and 40 s (924 k-points) on 16 vCPUs (Intel Xeon).", "r²SCAN single point (12 atoms, 448 k-points): 29 s on 16 vCPUs (Intel Xeon).", "Together these used 23 vCPU-minutes."]}}